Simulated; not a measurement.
{"material": "amorphous Zr₅₅Si₃₇La₈ oxynitride with 21% N", "nominal_atomic_percent": {"La": 2.88, "N": 13.43, "O": 50.52, "Si": 13.34, "Zr": 19.83}, "how_its_cells_were_made": "The learned potential PET-MAD-S 1.6 cooled 6 melts of about 98 atoms (starting temperature 3700 to 4100 K) at 82 to 90 K/ps, with its pressure corrected to DFT's, to 45% of their starting temperature, and then to 300 K in a few ps. VASP, in r²SCAN+rVV10 without spin, then relaxed each glass's atoms and volume at 0 K. Springs kept the hot anions from pairing. So fast a quench leaves more disorder than a real glass has, and the composition may really crystallise or unmix.", "cell": "Number 4 of 6. One cell's values scatter about the glass's.", "atoms_in_the_cell": {"La": 2, "N": 14, "O": 50, "Si": 14, "Zr": 20}, "structure": {"method": "A learned potential's quench, last relaxed in r²SCAN+rVV10 by our DFT code.", "cubic_cell_side_angstrom": 10.931, "positions_angstrom": {"La": [[0.27, 2.79, 3.8], [7.35, 8.22, 7.74]], "N": [[3.38, 5.52, 6.75], [9.13, 6.66, 0.72], [6.39, 9.44, 1.91], [7.31, 8.44, 10.3], [0.71, 4.76, 7.63], [3.13, 6.1, 4.01], [0.81, 6.79, 0.02], [3.06, 8.54, 5.58], [6.66, 0.05, 10.7], [2.92, 2.81, 7.57], [10.37, 4.2, 10.03], [4.66, 3.68, 5.06], [6.96, 5.4, 2.06], [4.34, 7.89, 8.65]], "O": [[3.05, 5.7, 9.66], [3.56, 0.17, 5.76], [2.99, 10.09, 3.23], [6.99, 3.33, 3.85], [9.75, 9.68, 4.24], [2.68, 4.69, 1.35], [2.48, 0.7, 0.5], [9.37, 3.72, 7.35], [4.84, 3.87, 2.23], [3.16, 7.77, 1.63], [0.86, 6.7, 5.61], [5.4, 7.36, 3.32], [4.5, 9.4, 10.8], [8.31, 10.5, 8.34], [1.37, 8.07, 3.46], [9.58, 9.66, 1.53], [1.21, 9.42, 1.32], [2.62, 2.23, 3.39], [2.1, 3.99, 5.36], [9.34, 7.32, 3.36], [5.33, 3.94, 8.5], [9.66, 3.75, 1.74], [0.17, 2.09, 8.6], [6.94, 4.75, 6.19], [5.71, 10.07, 7.47], [7.36, 8.63, 4.48], [9.96, 8.43, 9.06], [0.52, 10.13, 7.43], [0.06, 10.44, 9.99], [9.15, 7.62, 5.99], [1.8, 8.55, 9.0], [6.62, 2.14, 6.28], [7.74, 4.69, 10.23], [1.04, 2.61, 1.27], [4.99, 6.58, 0.34], [9.72, 4.67, 4.59], [7.77, 2.42, 9.03], [10.81, 0.64, 2.78], [9.4, 1.08, 0.21], [1.2, 1.62, 5.7], [0.19, 5.72, 2.45], [4.74, 1.22, 1.45], [8.99, 6.07, 8.03], [5.06, 1.43, 8.73], [8.2, 0.56, 3.06], [6.55, 6.23, 8.71], [2.94, 0.03, 8.68], [5.26, 9.88, 4.3], [7.1, 2.72, 1.31], [3.67, 2.7, 10.28]], "Si": [[2.2, 4.32, 7.07], [4.19, 2.82, 8.74], [3.54, 4.97, 5.15], [0.4, 9.32, 8.82], [2.13, 7.3, 4.79], [6.46, 3.82, 2.36], [2.3, 8.91, 2.39], [8.94, 8.32, 4.56], [3.69, 9.84, 4.69], [9.51, 10.59, 2.91], [6.32, 3.49, 5.37], [6.14, 9.34, 0.22], [6.11, 8.78, 3.43], [10.64, 3.64, 8.42]], "Zr": [[2.97, 7.52, 10.4], [1.41, 0.99, 7.58], [0.53, 0.52, 0.81], [8.74, 2.99, 10.9], [8.76, 10.13, 10.25], [7.52, 4.37, 8.14], [0.74, 4.7, 0.84], [10.17, 5.72, 6.28], [4.21, 0.46, 10.41], [8.97, 5.37, 2.76], [10.75, 7.66, 1.67], [10.02, 6.39, 9.84], [4.52, 5.92, 8.39], [3.18, 2.67, 1.45], [4.39, 6.02, 2.24], [3.25, 2.11, 5.25], [6.82, 0.89, 7.9], [7.01, 6.39, 0.09], [6.64, 0.65, 1.75], [3.69, 9.35, 7.57]]}}, "density": {"method": "The volume that VASP's r²SCAN+rVV10 gave after the learned potential's quench.", "known_error": "It was 4% from the measured density (root mean square) in 45 oxide glasses and dense films.", "g_per_cm3": 4.44}, "thermal_conductivity": {"method": "Calculated by the harmonic theory of Allen and Feldman, in r²SCAN+rVV10 without spin, by our plane-wave PAW DFT code. That relaxed the cell's atoms again at its volume, to 0.003 eV/Å, and found its force constants by perturbation theory, at 500 eV and Γ. They were interpolated to 4×4×4 wavevectors, with the long-ranged forces of the Born charges. A mode's diffusivity sums its couplings to the others by the heat flux, and we gave that sum's delta function a Gaussian's standard deviation of 1.3 meV, which is four spacings of the lower half of the modes. The modes have Bose–Einstein statistics, and the structure is frozen at every temperature. Anharmonicity, the long free paths of sound waves, any electrons' heat and a film's interfaces are left out.", "known_error": "It usually reads low, and it failed its check on films. For about 55 bulk oxide glasses at room temperature, it gave a median 0.8 of the measured value, and 0.65 to 1.1 for eight in ten. About a quarter of those were measured as diffusivities, which we multiplied by our own heat capacities. For 19 oxide and nitride films the median was 0.8 too, but that range was 0.5 to 1.6, and it predicted the changes between one laboratory's films no better than assuming none. In–Zn and In–Ga–Zn oxides read 0.45 to 0.75, and no oxide of Hf or Zr could be checked. Other temperatures are nearly unchecked, and the cold values can be much lower still, as Si₃N₄'s was at 100 K.", "at_300_k_w_per_m_k": 0.802, "along_x_y_and_z_at_300_k_w_per_m_k": [0.857, 0.834, 0.716], "by_temperature_w_per_m_k": {"100 K": 0.394, "150 K": 0.551, "200 K": 0.664, "250 K": 0.744, "300 K": 0.802, "400 K": 0.877, "500 K": 0.92, "600 K": 0.947}}, "dielectric_response": {"method": "Perturbation theory in r²SCAN+rVV10 by our DFT code, on a shifted 2×2×2 mesh, with the ions' part from the harmonic modes at Γ. One soft mode can dominate that part in a cell.", "known_error": "These weren't themselves checked against measurements. In 356 oxide cells both constants were a median 2% above those of a method in VASP, whose static constant erred by about 25% against measured oxides. That one was 1.6 to 1.8 times too high for five of nine films with much La or Zr, and only 0.4 to 0.6 of the four highest measured constants, those of Nb₂O₅, SrTa₂O₆, LaLuO₃ and a bismuth borate.", "electronic_dielectric_constant": 4.15, "static_dielectric_constant": 16.5, "mean_born_charges_e": {"La": 4.21, "N": -2.63, "O": -2.32, "Si": 3.41, "Zr": 4.83}}, "run_times": ["r²SCAN+rVV10 relaxation, perturbation theory with a field and Allen–Feldman sums in our DFT code (100 atoms): 616 s on 16 vCPUs (AMD EPYC)."]}